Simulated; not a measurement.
{"formula": "Zn5SeS4", "space_group": "I-4m2", "property": "point defect", "of": {"defect": "S on Se's site"}, "method": {"name": "DD-RSH-CAM supercell at one k-point, with the atoms held where r²SCAN left them after a search in PBEsol, and corrected for its size", "program": "VASP 6.6.1, with our DFT code for the band gap and the permittivities, and pydefect 0.10.1 for the correction", "known_error": "This sort of defect wasn't checked systematically, but donors' levels deeper than 0.1 eV were 0.4 eV from measured ones on average, and anion vacancies' 0.2 eV."}, "notes": ["An electron that might trap itself beside it wasn't sought. Only the nearest neighbours are listed, so longer bonds may be left out.", "The remaining notes are on the crystal's structure and ground state.", "The gap in r²SCAN is typically 20 to 30% too narrow, by our tests."], "values": {"host_band_gap_eV": 3.71, "stable_charges": [0], "transition_levels": []}, "structure": {"cell": {"a": 3.851, "c": 27.201}, "sites": [["Zn", "2a", 0, 0, 0], ["Zn", "4e", 0, 0, 0.1957], ["Zn", "4e", 0, 0, 0.4022], ["Se", "2c", 0, 0.5, 0.25], ["S", "4f", 0, 0.5, 0.0489], ["S", "4f", 0, 0.5, 0.6468]], "relaxed_in": "r²SCAN", "starting_structure": "a calculated one from the Materials Project"}, "ground_state": {"method": "r²SCAN", "program": "our DFT code", "energy_above_hull_meV_per_atom": 6, "magnetic_order": "none"}, "notes_on_the_results": {"notes": ["Charges from +2 to −2 were calculated, in a supercell of 90 atoms whose images lie 11.6 Å apart. There, at one mean-value k-point, away from Γ, VASP relaxed 16 defect structures with PBEsol, and then, with r²SCAN, the best at each charge that the defect held. A relaxation stops, often at its first step in the second functional, once it is predicted to gain under 4 meV more in the first or 8 meV in the second, and that gain is counted. One that runs out of steps may have up to 50 meV left. The size correction (after Kumagai and Oba) uses a static permittivity of 8.7.", "VASP then ran DD-RSH-CAM on two of the defect's structures and on the perfect cell, with the atoms held. Those are the states that were stable in r²SCAN or might become so, and the hybrid hasn't tested any other charge. The valence-band top is the perfect cell's highest level, moved by r²SCAN's step from its k-point to the true top, and the gap of 3.7 eV is DD-RSH-CAM's by our DFT code. DD-RSH-CAM's share of exact exchange falls from 100% at short range to 18% at long range, which is the inverse of the crystal's electronic permittivity, and is half way between at 0.4 Å.", "The defect is neutral at every Fermi level, with no level found in the gap. No positive state was found to be stable in the gap (though the crossing (+2/0) lies only 0.28 eV inside the valence band). No negative state was found to be stable in the gap.", "Counting from the valence-band top, the study from r²SCAN's energies, in HSE06's gap of 3.0 eV, has no level in the gap.", "At a charge of 0, it has 4 Zn at 2.34 Å, where Se had 4 Zn at 2.43 Å."]}, "run_times": {"this_property": ["Our DFT code, r²SCAN DFPT permittivity and Born charges with their ground state (10 atoms, 81 k-points, further k-points of its own for the field's response): 19 s on 16 vCPUs (AMD EPYC).", "Our DFT code, RPA@r²SCAN dielectric matrix at one q-point with its ground state (10 atoms, 9 k-points, 841 empty bands, 150 eV screening cutoff): 36 s on 16 vCPUs (AMD EPYC).", "Our DFT code, DD-RSH-CAM single point (10 atoms, 49 k-points): 44 s on 16 vCPUs (AMD EPYC).", "Our DFT code, r²SCAN single point (10 atoms, 49 k-points): 9 s on 4 vCPUs (AMD EPYC).", "Our DFT code, HSE06 single point (10 atoms, 49 k-points): 41 s on 16 vCPUs (AMD EPYC).", "Our DFT code, r²SCAN single point with band energies (10 atoms, 144 k-points, bands at 4 k-points): 14 s on 4 vCPUs (AMD EPYC).", "Our DFT code, r²SCAN DFPT Γ-point phonons, permittivity and Born charges with their ground state (10 atoms, 81 k-points, further k-points of its own for the field's response): 33 s on 16 vCPUs (AMD EPYC).", "pydefect, finite-size charge corrections, 14 runs: 2 to 4 s each on 4 vCPUs, summing to 35 s.", "Its runs, timed or not, include those on the perfect crystal, and the semilocal search for the defect's structures."]}}